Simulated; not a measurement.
{"stack_from_the_bottom_up": "Ti-terminated TiN(111) | W(110)", "subject": "The electrical resistance and the adhesion of a clean, sharp join of two conductors, as at the floor of a via in a chip's wiring.", "series": ["Sharp joins of TiN and W (what changes is their faces or their orientation, and with those the strains of the match)", "Sharp joins with Ti-terminated TiN(111) (what changes is the other conductor, and with it the match of the lattices)", "Sharp joins with W(110) (what changes is the other conductor, and with it the match of the lattices)"], "method": {"structure": "Plane-wave PAW r²SCAN in our DFT code, at 0 K, with a smooth cutoff centred on 510 eV and no spin–orbit coupling. The slab has 131 atoms and 70 Å², with vacuum beyond it and a dipole correction. Its crystals share one plane lattice, at which each bulk was relaxed along the normal. Each lead's outer planes keep that bulk's spacing, and the upper ones move as one block. The rest was relaxed with 12 k-points in the plane and 0.2 eV of Gaussian smearing, with spin. The candidate forms were ranked without spin, and only the lowest few were tried with it.", "search": "The learned potentials PET-MAD-XS and PET-MAD proposed forms, in 360 relaxations and short anneals. Those varied each crystal's translation and twin, and the number of each lead's atoms at its face (by whole formula units), which come from or go to its bulk. 2 of 2 independent searches ended within 0.01 J/m² of PET-MAD's lowest. r²SCAN relaxed 1 form, and the lowest that kept both leads' crystals whole is given. The faces, their terminations and orientation, and the repeat were chosen, and not searched. The interfaces were kept sharp, so mixing and reaction weren't tried.", "resistance": "Landauer transmission at zero bias between two semi-infinite perfect crystals, from plane-wave PAW DFT in our DFT code, in r²SCAN, PBEsol, LAK (the meta-GGA of Lebeda, Aschebrock and Kümmel) and PBEsol+SOC (with spin–orbit coupling), all on one structure. The junction's potential comes from a slab of 253 atoms, with about 15 Å or more of each crystal, k-points that span 38 Å or more, a Gaussian smearing of 0.1 eV and no search for lower electronic states. Each crystal's potential comes from a bulk run of its own. The plane waves fade out smoothly around 510 eV in r²SCAN, 480 eV in PBEsol, 570 eV in LAK and 480 eV in PBEsol+SOC. The conductance per area, G, is averaged over the electrons' energies at 300 K, with the atoms at rest, and is summed over 74 inequivalent k-points in r²SCAN, on a fixed mesh of 18×8. With G₁ and G₂ the perfect crystals' ballistic conductances, the specific resistance is 1/G − (1/G₁ + 1/G₂)/2, a formula that takes the arriving electrons' directions to be randomised. 1 fΩ m² is 10⁻¹⁵ Ω m².", "adhesion": "The work of adhesion parts two materials. A bare lead is left with a perfect, pure face, for which any atoms come from or go to its bulk. Each half keeps the stack's plane lattice, and was shaken and relaxed by r²SCAN, with no search for reconstructions. The energies are single points with 26 k-points and 0.15 eV of smearing, extrapolated to none, each with a search for lower electronic states, which tries other magnetic orders in r²SCAN only. PBEsol and RPBE use r²SCAN's structures, scaled evenly to their own mean volume of the two leads."}, "checks_and_errors": {"resistance": "This method missed its lab check. On sharp joins of 27 pairs of elemental metals, the main method differed from the resistances measured in cold, mostly sputtered multilayers by a factor of 1.8 on average, with 16 too high, and several off by over threefold. A magnet counted by a quarter of the sum of its two spins' resistances. Without the 4 pairs that mix most in those samples the mean factor was 1.6. Where two pairs' measurements differ by over 75%, it ordered them rightly 83% of the time. Through a layer of h-BN it was many orders of magnitude under the one measurement, whose transferred sheet may not have been in clean contact. We found no usable measurement for a conducting liner, a residue or a compound's join. As a second code, SIESTA with TBtrans repeated 88 of our smaller junctions in PBEsol, on the same structures and by the same formula. Of those, 53 had a liner or residue, and 81 were drawn at random. It gave no result on 2 more. It hadn't finished 2 more. Our DFT code's whole resistance differed from SIESTA's by a median 1.9%, and by at most 17%.", "adhesion": "Works of adhesion missed our lab check, on 12 similar pairs, nearly all with Cu. Clean cells at 0 K differed from the measurements, most of which were made hot, by 99% of their size on average (10 too high).", "our_tests_of_these_stacks": "In 12 stacks, longer leads with refined k-points moved the resistance by under 4%, but by 9% through graphene. In eight, denser k-points moved the work by under 1%. Relaxing 4 Å more of each lead moved the work by up to 3%, and the resistance by up to 4% in six joins and by 5, 9 and 21% through three crystalline films. In 12 joins drawn at random, a search of twice the effort from another seed found a form over 0.01 J/m² lower once, by 0.02 J/m². Another orientation can change both values far more. ", "limits": "A real join is often rough, mixed or contaminated. A small repeat has no widely spaced misfit dislocations, and fixes the crystals' orientation and strain."}, "layers_in_r²SCAN": {"lower TiN": {"crystal": "rock salt", "surface_cells": 9, "principal_strains_in_the_plane_percent": [0.9, -0.1], "strain_along_the_normal_percent": -0.3}, "upper W": {"crystal": "bcc", "surface_cells": 10, "principal_strains_in_the_plane_percent": [0.1, -0.9], "strain_along_the_normal_percent": 0.4, "least_angle_between_its_closest_rows_of_metal_atoms_and_those_of_the_crystal_below_deg": 0}, "atoms_added_to_the_lower_and_the_upper_lead's_perfect_face": [0, 0]}, "resistance": {"by_method": {"r²SCAN": {"specific_resistance_fOhm_m2": 1.77, "conductance_per_fOhm_m2": 0.3624, "perfect_crystal's_ballistic_conductance_per_fOhm_m2": {"lower TiN": 1.32, "upper W": 0.816}, "percent_of_channels_reflected": {"lower TiN": 72.6, "upper W": 55.6}, "percent_that_must_reflect_for_want_of_a_channel_at_the_same_wavevector_of_this_cell": {"lower TiN": 38.0, "upper W": 0.0}, "change_in_the_resistance_on_every_other_k_point_percent": 0.2}, "PBEsol": {"specific_resistance_fOhm_m2": 1.69, "conductance_per_fOhm_m2": 0.3815, "perfect_crystal's_ballistic_conductance_per_fOhm_m2": {"lower TiN": 1.32, "upper W": 0.896}, "percent_of_channels_reflected": {"lower TiN": 71.2, "upper W": 57.4}, "percent_that_must_reflect_for_want_of_a_channel_at_the_same_wavevector_of_this_cell": {"lower TiN": 32.0, "upper W": 0.0}, "change_in_the_resistance_on_every_other_k_point_percent": 1.2}, "LAK": {"specific_resistance_fOhm_m2": 1.9, "conductance_per_fOhm_m2": 0.3354, "perfect_crystal's_ballistic_conductance_per_fOhm_m2": {"lower TiN": 1.32, "upper W": 0.714}, "percent_of_channels_reflected": {"lower TiN": 74.7, "upper W": 53.0}, "percent_that_must_reflect_for_want_of_a_channel_at_the_same_wavevector_of_this_cell": {"lower TiN": 46.0, "upper W": 0.0}, "change_in_the_resistance_on_every_other_k_point_percent": -1.3}, "PBEsol+SOC": {"specific_resistance_fOhm_m2": 1.89, "conductance_per_fOhm_m2": 0.3405, "perfect_crystal's_ballistic_conductance_per_fOhm_m2": {"lower TiN": 1.32, "upper W": 0.751}, "percent_of_channels_reflected": {"lower TiN": 74.2, "upper W": 54.7}, "percent_that_must_reflect_for_want_of_a_channel_at_the_same_wavevector_of_this_cell": {"lower TiN": 43.0, "upper W": 0.0}, "change_in_the_resistance_on_every_other_k_point_percent": -1.6}}, "range_across_methods_as_percent_of_their_mean": 12.0, "what_it_adds_to_a_via_of_10_by_10_nm_in_r²SCAN_ohm": 17.7, "specific_resistance_if_the_join_scattered_every_electron_at_random_from_r²SCAN's_leads_fOhm_m2": 0.99}, "adhesion": {"lower TiN | upper W": {"work_of_adhesion_J_m2": {"r²SCAN": 5.51, "PBEsol": 5.62, "RPBE": 4.84}, "work_functions_of_the_parted_faces_in_r²SCAN_eV": {"lower half": 4.49, "upper half": 4.86}}}, "with_copper_for_comparison": {"Ti-terminated TiN(111) | Cu(111)": {"specific_resistance_fOhm_m2": {"r²SCAN": 1.45, "PBEsol": 1.51, "LAK": 1.43}, "work_of_adhesion_J_m2": {"r²SCAN": 3.71, "PBEsol": 3.91, "RPBE": 3.04}}, "Cu(111) | W(110)": {"specific_resistance_fOhm_m2": {"r²SCAN": 3.02, "PBEsol": 2.52, "LAK": 4.1, "PBEsol+SOC": 2.96}, "work_of_adhesion_J_m2": {"r²SCAN": 3.84, "PBEsol": 4.06, "RPBE": 3.1}}}, "bonds_and_charges_in_r²SCAN": {"lower TiN | upper W": {"spacing_of_the_two_first_layers_A": 2.34, "their_ranges_of_heights_A": [0.03, 0.06], "pairs_of_the_two_materials": {"N-W": {"shortest_A": 3.57}, "Ti-W": {"shortest_A": 2.71, "within_3.48_A": {"per_nm2": 44.0, "mean_A": 2.98}}}, "atoms_at_the_interface": {"lower TiN": {"Ti": {"atoms": 9, "mean_bader_charge_e": 1.44, "mean_hirshfeld_moment_muB": 0.04}}, "upper W": {"W": {"atoms": 10, "mean_bader_charge_e": -0.47, "mean_hirshfeld_moment_muB": 0.0}}}}, "the leads' deeper relaxed planes": {"lower TiN": {"N": {"atoms": 18, "mean_bader_charge_e": -1.84, "mean_hirshfeld_moment_muB": 0.01}, "Ti": {"atoms": 18, "mean_bader_charge_e": 1.83, "mean_hirshfeld_moment_muB": 0.06}}, "upper W": {"W": {"atoms": 20, "mean_bader_charge_e": 0.01, "mean_hirshfeld_moment_muB": 0.0}}}, "net_bader_charge_e_per_nm2": {"lower TiN": 6.6, "upper W": -6.6}}, "notes": ["r²SCAN found moments of up to 0.9 μB in the stack and 1.0 μB in the lower half, counting the slab's far faces.", "PBEsol found moments of up to 0.7 μB in the stack and 0.7 μB in the lower half, counting the slab's far faces.", "RPBE found moments of up to 0.8 μB in the stack and 0.8 μB in the lower half, counting the slab's far faces."], "structure": {"about": "The relaxed slab. Its first 36 atoms and its next 20 are perfect crystal, which the lower and the upper lead continue.", "cell_A": [[5.2193, 0.0, 0.0], [-2.4902, 13.4897, 0.0], [0.0, 0.0, 35.0]], "atoms_A": [["N", 2.654, 4.489, 10.155], ["N", 2.68, 7.487, 10.155], ["N", 2.707, 10.484, 10.155], ["N", 0.004, -0.007, 10.155], ["N", 0.031, 2.99, 10.155], ["N", 0.057, 5.988, 10.155], ["N", 0.084, 8.986, 10.155], ["N", 0.11, 11.983, 10.155], ["N", 2.627, 1.491, 10.155], ["Ti", 0.915, 4.488, 8.937], ["Ti", 0.941, 7.486, 8.937], ["Ti", 0.968, 10.483, 8.937], ["Ti", 3.484, -0.009, 8.937], ["Ti", 3.511, 2.989, 8.937], ["Ti", 3.538, 5.987, 8.937], ["Ti", -1.655, 8.984, 8.937], ["Ti", -1.629, 11.982, 8.937], ["Ti", 0.888, 1.49, 8.937], ["N", 1.799, 5.985, 7.718], ["N", 1.825, 8.983, 7.718], ["N", 1.852, 11.981, 7.718], ["N", 4.368, 1.489, 7.718], ["N", -0.824, 4.487, 7.718], ["N", -0.798, 7.484, 7.718], ["N", -0.771, 10.482, 7.718], ["N", 1.745, -0.01, 7.718], ["N", 1.772, 2.988, 7.718], ["Ti", 0.06, 5.984, 6.5], ["Ti", 0.086, 8.982, 6.5], ["Ti", 0.113, 11.98, 6.5], ["Ti", 2.629, 1.488, 6.5], ["Ti", 2.656, 4.485, 6.5], ["Ti", 2.682, 7.483, 6.5], ["Ti", 2.709, 10.481, 6.5], ["Ti", 0.006, -0.011, 6.5], ["Ti", 0.033, 2.986, 6.5], ["W", 0.941, 7.602, 25.294], ["W", 3.302, 8.951, 25.294], ["W", 0.443, 10.3, 25.294], ["W", 2.803, 11.649, 25.294], ["W", -0.055, 12.998, 25.294], ["W", 4.796, 0.857, 25.294], ["W", 1.937, 2.206, 25.294], ["W", 4.298, 3.555, 25.294], ["W", 1.439, 4.904, 25.294], ["W", 3.8, 6.253, 25.294], ["W", -0.488, 8.276, 27.543], ["W", 1.872, 9.625, 27.543], ["W", -0.986, 10.974, 27.543], ["W", 1.374, 12.323, 27.543], ["W", 1.006, 0.183, 27.543], ["W", 3.366, 1.532, 27.543], ["W", 0.508, 2.88, 27.543], ["W", 2.868, 4.229, 27.543], ["W", 0.01, 5.578, 27.543], ["W", 2.37, 6.927, 27.543], ["Ti", 3.432, 0.026, 16.197], ["Ti", 3.616, 3.061, 16.21], ["Ti", 3.607, 6.04, 16.222], ["Ti", 3.498, 8.992, 16.221], ["Ti", -1.743, 11.988, 16.211], ["Ti", 0.928, 1.55, 16.194], ["Ti", 1.026, 4.556, 16.223], ["Ti", 0.944, 7.518, 16.22], ["Ti", 0.853, 10.479, 16.221], ["N", 4.394, 1.498, 15.061], ["N", -0.765, 4.511, 15.048], ["N", -0.808, 7.502, 15.032], ["N", -0.84, 10.487, 15.036], ["N", 1.714, -0.011, 15.052], ["N", 1.834, 3.009, 15.058], ["N", 1.828, 6.008, 15.039], ["N", 1.779, 8.994, 15.031], ["N", 1.786, 11.98, 15.045], ["Ti", 2.646, 1.494, 13.828], ["Ti", 2.678, 4.494, 13.818], ["Ti", 2.666, 7.485, 13.826], ["Ti", 2.664, 10.483, 13.843], ["Ti", 5.215, -0.007, 13.838], ["Ti", 0.062, 2.996, 13.819], ["Ti", 0.065, 5.99, 13.82], ["Ti", 0.05, 8.983, 13.835], ["Ti", 0.076, 11.983, 13.845], ["N", 3.526, 2.996, 12.601], ["N", 3.546, 6.0, 12.595], ["N", 3.547, 8.996, 12.592], ["N", -1.649, 11.984, 12.593], ["N", 0.895, 1.494, 12.602], ["N", 0.93, 4.499, 12.597], ["N", 0.937, 7.499, 12.593], ["N", 0.944, 10.49, 12.592], ["N", 3.477, -0.008, 12.598], ["Ti", 1.782, 2.994, 11.39], ["Ti", 1.805, 5.991, 11.387], ["Ti", 1.821, 8.993, 11.383], ["Ti", 1.842, 11.992, 11.385], ["Ti", 4.372, 1.497, 11.39], ["Ti", -0.814, 4.492, 11.39], ["Ti", -0.796, 7.493, 11.384], ["Ti", -0.78, 10.492, 11.382], ["Ti", 1.742, 0.001, 11.389], ["W", -0.043, 5.586, 18.541], ["W", 2.368, 6.932, 18.533], ["W", -0.436, 8.28, 18.534], ["W", 1.962, 9.626, 18.55], ["W", -0.894, 10.968, 18.577], ["W", 1.425, 12.31, 18.591], ["W", 0.993, 0.171, 18.571], ["W", 3.305, 1.53, 18.557], ["W", 0.421, 2.892, 18.56], ["W", 2.785, 4.242, 18.555], ["W", 3.795, 6.259, 20.789], ["W", 0.946, 7.604, 20.787], ["W", 3.314, 8.947, 20.792], ["W", 0.458, 10.292, 20.802], ["W", 2.817, 11.646, 20.811], ["W", -0.049, 12.999, 20.822], ["W", 4.791, 0.859, 20.824], ["W", 1.925, 2.207, 20.812], ["W", 4.282, 3.558, 20.8], ["W", 1.427, 4.91, 20.794], ["W", 2.37, 6.927, 23.038], ["W", -0.484, 8.275, 23.04], ["W", 1.879, 9.622, 23.042], ["W", -0.981, 10.97, 23.046], ["W", 1.376, 12.319, 23.048], ["W", 1.004, 0.182, 23.048], ["W", 3.364, 1.536, 23.047], ["W", 0.504, 2.887, 23.045], ["W", 2.863, 4.234, 23.041], ["W", 0.006, 5.581, 23.038]]}, "run_times": ["r²SCAN relaxation of a bulk crystal, in our DFT code, 2 runs (1 to 2 atoms): 4 to 5 s each on 8 vCPUs (AMD EPYC).", "r²SCAN relaxation of the bulk crystals on their common plane lattice, in our DFT code (2 atoms): 37 s on 16 vCPUs (AMD EPYC 9R45).", "search for the stack's forms with the learned potentials PET-MAD-XS and PET-MAD, 2 runs (131 atoms): 417 to 507 s each on 16 vCPUs (AMD EPYC, Intel Xeon).", "r²SCAN relaxation of the stack, in our DFT code (131 atoms): 607 s on 16 vCPUs (AMD EPYC).", "r²SCAN single point, in our DFT code, 2 runs (131 atoms): 7,004 to 8,078 s each on 32 vCPUs (AMD EPYC, Intel Xeon).", "r²SCAN relaxation of the stack, in our DFT code (131 atoms): 449 s on 32 vCPUs (AMD EPYC).", "r²SCAN relaxation of one of the parted halves, in our DFT code, 2 runs (50 to 81 atoms): 141 to 179 s each on 16 vCPUs (Intel Xeon).", "r²SCAN single point, in our DFT code, 2 runs (50 to 81 atoms): 705 to 4,953 s each on 16 vCPUs (AMD EPYC, Intel Xeon).", "r²SCAN relaxation of one of the parted halves, in our DFT code (81 atoms): 50 s on one H100.", "r²SCAN single point, in our DFT code (81 atoms): 140 s on one H100.", "PBEsol relaxation of a bulk crystal, in our DFT code, 2 runs (1 to 2 atoms): 7 to 8 s each on 16 vCPUs (AMD EPYC).", "PBEsol single point, in our DFT code (81 atoms): 41 s on one H100.", "RPBE relaxation of a bulk crystal, in our DFT code, 2 runs (1 to 2 atoms): 6 to 7 s each on 16 vCPUs (AMD EPYC, Intel Xeon 6975P-C).", "RPBE single point, in our DFT code (81 atoms): 24 s on one H100.", "PBEsol single point, in our DFT code (50 atoms): 797 s on 16 vCPUs (Intel Xeon).", "RPBE single point, in our DFT code (50 atoms): 592 s on 16 vCPUs (Intel Xeon).", "PBEsol single point, in our DFT code (131 atoms): 995 s on 32 vCPUs (Intel Xeon).", "RPBE single point, in our DFT code (131 atoms): 552 s on 32 vCPUs (AMD EPYC).", "r²SCAN transmission in our DFT code (253 atoms): 140 s on one H100.", "PBEsol transmission in our DFT code (253 atoms): 114 s on one H100.", "LAK transmission in our DFT code (253 atoms): 149 s on one H100.", "PBEsol+SOC transmission in our DFT code (253 atoms): 997 s on one H100."]}